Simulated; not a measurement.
{"material": "NbRu3", "space_group": "Pm-3m (221)", "method": "Plane-wave PAW DFT in our DFT code, on a perfect, fully ordered crystal, which may really be disordered, or stable only at another pressure or temperature. The main method, r²SCAN, relaxed it at 0 K within its space group, and searched its primitive cell for a lower electronic or magnetic state. Its Fermi surface is in r²SCAN, PBEsol, LAK (the meta-GGA of Lebeda, Aschebrock and Kümmel), HSE06 and r²SCAN with spin–orbit coupling, all from that structure and any moments, with no further search. Spin–orbit coupling is left out unless it's named. The interpolated bands were cut into sheets at a row of energies, for a thermal mean at 295 K, and Chambers's formula was summed over the electrons' semiclassical orbits on them, without magnetic breakdown. Except in any section on phonons, the scattering isn't calculated. Every state is assumed to have either the same mean free path λ or the same relaxation time, whose size then cancels from the weak-field Hall coefficient. In r²SCAN, PBEsol, LAK, HSE06 and r²SCAN with spin–orbit coupling the sheets are the program's coarser ones, since the run with the usual ones failed. The Hall tensors for assumed scattering in r²SCAN, PBEsol, LAK, HSE06 and r²SCAN with spin–orbit coupling, at 295 K, and any bands' parts of them, come instead from further runs, in which our own code summed the weak-field limit of Chambers's formula over the sheets' triangles, with no orbits. Those sheets were cut at the usual accuracy, though in r²SCAN, PBEsol, LAK, HSE06 and r²SCAN with spin–orbit coupling without the program's optional refinement.", "definitions": "The Hall tensor R is that of E = (R B) × J, and is negative for electrons. Its mean is a third of its trace. The Hall density is 1/|eR|, from that mean, and counts the carriers only for a single round pocket. ρλ is the resistivity times an equal path, and its mean is that of the mean conductivity. The Hall mobility is the size of the mean R over the mean resistivity, so in an anisotropic metal it mixes directions. It's left out where the anisotropy is extreme, or puts it above the mobility for every choice of axes. The ballistic conductance is per area of the named plane. x lies along a, y in the plane of a and b, and z at right angles to both.", "tests": "Our tests, as shares of a Hall tensor's largest component (or of 0.5e-10 m³/C, if that is more), for assumed scattering: in the main method, finer meshes and sheets moved about 4,000 metals' tensors at 0 K by a median 0.3%, about one in 100 by over 10%, and the worst by 56%. Our own sum over the triangles stands in for the orbits where the usual sheets failed, where ρλ differs over tenfold between directions, or where the tensors at 0 and 295 K lie very far apart. In PBEsol, VASP with BoltzTraP2 repeated 131 cells of up to 8 atoms within a median 2.5% for equal paths and 5% for equal times, though a tenth were over about 20% off, and the worst 73%. The finer settings moved the mean transverse magnetoresistance at 100 T nm by a median 0.3% of itself and up to 20%, where it's over 0.001%. HSE06's k-mesh is twice as coarse as the others', and neither it nor the phonons' meshes were tested.", "lab_check": "Our Hall coefficients missed their lab check, which was fixed beforehand for equal paths. In 15 nonmagnetic compounds at room temperature, two of them silicides and none an aluminide, the main method's differed from the measured ones by a median 59%, with one sign wrong, and 5 of 14 elements' signs were wrong too. For equal times the compounds' differed by 57%, with no sign wrong. With the phonons' own scattering they differed by 39%, with no sign wrong, in the 14 that gave a value. Most of the measurements are of films or were read off figures, and three doubtful ones were left out. Other studies of three of our worst misses, which we looked for only afterwards, differ from those used by up to tenfold and lie nearer to ours, so these figures may overstate our errors up to twofold.", "series": ["Crystals in Pm-3m with 1 Nb and 3 X in the primitive cell: Hall coefficients"], "doubts": ["Some of these results are doubtful; see the notes after them."], "with_the_phonons'_scattering": {"method": "The linearised Boltzmann equation was solved at 295 K, at each functional's own 0 K lattice and without spin–orbit coupling, with harmonic phonons and their couplings from density-functional perturbation theory. It leaves out thermal expansion, anharmonicity, defects and all other scattering. The mean free path is ρλ over the resistivity, averaged over three axes.", "by_method": {"r²SCAN": {"Hall_coefficient_1e-10_m3_C": 2.08, "resistivity_uohm_cm": 12.8, "mean_free_path_nm": 3.79, "Hall_mobility_cm2_V_s": 16.0, "cell_lengths_A": [3.872, 3.872, 3.872]}, "PBEsol": {"Hall_coefficient_1e-10_m3_C": 2.05, "resistivity_uohm_cm": 11.9, "mean_free_path_nm": 3.99, "Hall_mobility_cm2_V_s": 17.0, "cell_lengths_A": [3.852, 3.852, 3.852]}, "RPBE": {"Hall_coefficient_1e-10_m3_C": 2.19, "resistivity_uohm_cm": 13.9, "mean_free_path_nm": 3.56, "Hall_mobility_cm2_V_s": 16.0, "cell_lengths_A": [3.913, 3.913, 3.913]}}, "the_resistivity's_lab_check": "This method missed its lab check. At room temperature the main method differed from the measured phonon-limited resistivities of 10 compounds by a factor of 1.6 on average (7 too low). Studies of one compound can differ by 70%. It differed from 16 less certain values, most of which include defects' resistance, by a factor of 1.9 on average (15 too low)."}, "Hall_coefficient_at_295_K_for_assumed_scattering_1e-10_m3_C": {"r²SCAN": {"equal_mean_free_paths": 0.779, "equal_relaxation_times": 1.44}, "PBEsol": {"equal_mean_free_paths": 0.799, "equal_relaxation_times": 1.49}, "LAK": {"equal_mean_free_paths": 0.764, "equal_relaxation_times": 1.4}, "HSE06": {"equal_mean_free_paths": 0.74, "equal_relaxation_times": 1.25}, "r²SCAN with spin–orbit coupling": {"equal_mean_free_paths": 0.791, "equal_relaxation_times": 1.42}}, "its_mean_for_equal_paths": {"sign": "All 5 methods with a value have it positive, though they share that assumption.", "range_across_methods_1e-10_m3_C": 0.059, "as_percent_of_their_mean_size": 7.6}, "from_that_mean": {"r²SCAN": {"sign": "as of holes", "Hall_density_1e22_per_cm3": 8.01, "Hall_density_per_atom": 1.16, "Hall_mobility_for_each_nm_of_path_cm2_V_s": 1.6}, "PBEsol": {"sign": "as of holes", "Hall_density_1e22_per_cm3": 7.81, "Hall_density_per_atom": 1.13, "Hall_mobility_for_each_nm_of_path_cm2_V_s": 1.65}, "LAK": {"sign": "as of holes", "Hall_density_1e22_per_cm3": 8.17, "Hall_density_per_atom": 1.19, "Hall_mobility_for_each_nm_of_path_cm2_V_s": 1.55}, "HSE06": {"sign": "as of holes", "Hall_density_1e22_per_cm3": 8.43, "Hall_density_per_atom": 1.22, "Hall_mobility_for_each_nm_of_path_cm2_V_s": 1.51}, "r²SCAN with spin–orbit coupling": {"sign": "as of holes", "Hall_density_1e22_per_cm3": 7.89, "Hall_density_per_atom": 1.14, "Hall_mobility_for_each_nm_of_path_cm2_V_s": 1.61}}, "by_band_in_r²SCAN_for_equal_paths": {"about": "The bands near the Fermi level, upwards in energy, but for those with next to no part. Two that a screw axis sticks together on a face of the zone count as one.", "bands": [{"percent_of_the_conductivity": 6.0, "part_of_the_mean_Hall_coefficient_1e-10_m3_C": 0.116}, {"percent_of_the_conductivity": 6.8, "part_of_the_mean_Hall_coefficient_1e-10_m3_C": 0.124}, {"percent_of_the_conductivity": 11.0, "part_of_the_mean_Hall_coefficient_1e-10_m3_C": 0.234}, {"percent_of_the_conductivity": 19.8, "part_of_the_mean_Hall_coefficient_1e-10_m3_C": 0.323}, {"percent_of_the_conductivity": 29.7, "part_of_the_mean_Hall_coefficient_1e-10_m3_C": -0.027}, {"percent_of_the_conductivity": 26.5, "part_of_the_mean_Hall_coefficient_1e-10_m3_C": 0.024}, {"percent_of_the_conductivity": 0.2, "part_of_the_mean_Hall_coefficient_1e-10_m3_C": -0.016}]}, "magnetoresistance": {"about": "The rise of the resistivity in a field, in % and to no finer than 0.001, for equal paths. It depends only on the field times the path. A mean is over fields and currents along x, y and z. These values have no lab check.", "transverse_mean": {"r²SCAN": {"100 T nm": 0.96, "1000 T nm": 21.0}, "PBEsol": {"100 T nm": 1.0, "1000 T nm": 21.0}, "LAK": {"100 T nm": 0.81, "1000 T nm": 20.0}, "HSE06": {"100 T nm": 0.66, "1000 T nm": 19.0}, "r²SCAN with spin–orbit coupling": {"100 T nm": 0.72, "1000 T nm": 20.0}}, "longitudinal_mean": {"r²SCAN": {"100 T nm": 0.48, "1000 T nm": 6.9}, "PBEsol": {"100 T nm": 0.53, "1000 T nm": 7.4}, "LAK": {"100 T nm": 0.4, "1000 T nm": 6.4}, "HSE06": {"100 T nm": 0.32, "1000 T nm": 5.6}, "r²SCAN with spin–orbit coupling": {"100 T nm": 0.32, "1000 T nm": 5.9}}}, "Fermi_surface": {"r²SCAN": {"rho_lambda_1e-16_ohm_m2": 4.87, "mean_speed_1e5_m_s": 6.46, "ballistic_conductance_1e15_S_m2": {"(001)": 1.53, "(110)": 1.52, "(111)": 1.55}}, "PBEsol": {"rho_lambda_1e-16_ohm_m2": 4.84, "mean_speed_1e5_m_s": 6.17, "ballistic_conductance_1e15_S_m2": {"(001)": 1.53, "(110)": 1.53, "(111)": 1.56}}, "LAK": {"rho_lambda_1e-16_ohm_m2": 4.92, "mean_speed_1e5_m_s": 6.49, "ballistic_conductance_1e15_S_m2": {"(001)": 1.51, "(110)": 1.5, "(111)": 1.53}}, "HSE06": {"rho_lambda_1e-16_ohm_m2": 4.91, "mean_speed_1e5_m_s": 7.48, "ballistic_conductance_1e15_S_m2": {"(001)": 1.52, "(110)": 1.5, "(111)": 1.53}}, "r²SCAN with spin–orbit coupling": {"rho_lambda_1e-16_ohm_m2": 4.92, "mean_speed_1e5_m_s": 6.32, "ballistic_conductance_1e15_S_m2": {"(001)": 1.51, "(110)": 1.51, "(111)": 1.53}}}, "at_0_K": {"Hall_coefficient_1e-10_m3_C": {"r²SCAN": {"equal_mean_free_paths": 0.753, "equal_relaxation_times": 1.42}}, "largest_change_of_a_component_with_finer_meshes_and_sheets_in_r²SCAN": {"equal_mean_free_paths": {"1e-10_m3_C": 0.0, "percent_of_the_largest_component": 0.1}, "equal_relaxation_times": {"1e-10_m3_C": 0.001, "percent_of_the_largest_component": 0.1}}}, "copper_calculated_likewise": {"Hall_coefficient_at_295_K_1e-10_m3_C": {"with_the_phonons'_scattering": {"r²SCAN": -0.399, "PBEsol": -0.389, "RPBE": -0.477}, "equal_mean_free_paths": {"r²SCAN": -0.357, "PBEsol": -0.358, "LAK": -0.35, "HSE06": -0.375}, "equal_relaxation_times": {"r²SCAN": -0.452, "PBEsol": -0.453, "LAK": -0.444, "HSE06": -0.472}}, "transverse_magnetoresistance_at_100_T_nm_percent": {"r²SCAN": 0.027, "PBEsol": 0.027, "LAK": 0.027, "HSE06": 0.028}}, "structure_in_r²SCAN": {"conventional_cell": {"lengths_A": [3.872, 3.872, 3.872], "angles_deg": [90.0, 90.0, 90.0]}, "primitive_vectors_A": [[3.872, 0.0, 0.0], [0.0, 3.872, 0.0], [0.0, 0.0, 3.872]], "fractional_sites": [["Nb", 0.0, 0.0, 0.0], ["Ru", 0.0, 0.5, 0.5], ["Ru", 0.5, 0.0, 0.5], ["Ru", 0.5, 0.5, 0.0]]}, "notes_on_the_results": {"doubts": ["In HSE06 the program warned of a possible lower state, with a gap or unpaired spins, though true metals can get that warning too. None was searched for."]}, "run_times": ["r²SCAN relaxation of the crystal, with a search for lower electronic states, in our DFT code (4 atoms): 26 s on 32 vCPUs (AMD EPYC).", "r²SCAN Fermi sheets at 295 K, with their orbits in a magnetic field, in our DFT code, in which at least one calculation stopped for want of memory: 15 s on 16 vCPUs (AMD EPYC).", "r²SCAN Fermi sheets at 295 K, with their orbits in a magnetic field, in our DFT code (4 atoms): 330 s on 16 vCPUs (Intel Xeon).", "r²SCAN Fermi sheets at 0 K, with their orbits in a magnetic field, in our DFT code, 2 runs (4 atoms): 21 to 62 s each on 16 vCPUs (AMD EPYC, Intel Xeon).", "PBEsol Fermi sheets at 295 K, with their orbits in a magnetic field, in our DFT code, in which at least one calculation stopped for want of memory: 23 s on 16 vCPUs (Intel Xeon).", "PBEsol Fermi sheets at 295 K, with their orbits in a magnetic field, in our DFT code (4 atoms): 51 s on 16 vCPUs (Intel Xeon).", "LAK Fermi sheets at 295 K, with their orbits in a magnetic field, in our DFT code, in which at least one calculation stopped for want of memory: 18 s on 16 vCPUs (AMD EPYC).", "LAK Fermi sheets at 295 K, with their orbits in a magnetic field, in our DFT code (4 atoms): 28 s on 16 vCPUs (AMD EPYC 9R45).", "HSE06 Fermi sheets at 295 K, with their orbits in a magnetic field, in our DFT code, in which at least one calculation stopped for want of memory: 36 s on 16 vCPUs (AMD EPYC).", "HSE06 Fermi sheets at 295 K, with their orbits in a magnetic field, in our DFT code (4 atoms): 53 s on 16 vCPUs (Intel Xeon).", "r²SCAN with spin–orbit coupling Fermi sheets at 295 K, with their orbits in a magnetic field, in our DFT code, in which at least one calculation stopped for want of memory: 64 s on 16 vCPUs (AMD EPYC 9755).", "r²SCAN with spin–orbit coupling Fermi sheets at 295 K, with their orbits in a magnetic field, in our DFT code (4 atoms): 37 s on 16 vCPUs (AMD EPYC).", "r²SCAN phonons and their Hall coefficient, in our DFT code (4 atoms): 441 s on 32 vCPUs (Intel Xeon).", "PBEsol relaxation of the crystal, with a search for lower electronic states, in our DFT code (4 atoms): 13 s on 32 vCPUs (AMD EPYC).", "PBEsol phonons and their Hall coefficient, in our DFT code (4 atoms): 369 s on 32 vCPUs (AMD EPYC).", "RPBE relaxation of the crystal, with a search for lower electronic states, in our DFT code (4 atoms): 17 s on 32 vCPUs (AMD EPYC).", "RPBE phonons and their Hall coefficient, in our DFT code (4 atoms): 483 s on 32 vCPUs (AMD EPYC).", "r²SCAN Fermi sheets at 295 K, for the sum over their triangles, in our DFT code (4 atoms): 21 s on 16 vCPUs (AMD EPYC).", "PBEsol Fermi sheets at 295 K, for the sum over their triangles, in our DFT code (4 atoms): 43 s on 16 vCPUs (AMD EPYC).", "LAK Fermi sheets at 295 K, for the sum over their triangles, in our DFT code (4 atoms): 19 s on 16 vCPUs (AMD EPYC).", "HSE06 Fermi sheets at 295 K, for the sum over their triangles, in our DFT code (4 atoms): 39 s on 16 vCPUs (Intel Xeon).", "r²SCAN with spin–orbit coupling Fermi sheets at 295 K, for the sum over their triangles, in our DFT code (4 atoms): 80 s on 16 vCPUs (Intel Xeon)."]}